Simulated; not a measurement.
{"formula": "ZnTe", "space_group": "P6_3mc", "property": "point defect", "of": {"defect": "interstitial Te"}, "method": {"name": "HSE06 supercell at one k-point, with the atoms held where r²SCAN+rVV10 left them after a search in PBEsol, and corrected for its size", "program": "VASP 6.6.1, with our DFT code for the band gap and the permittivities, and pydefect 0.10.1 for the correction", "known_error": "This sort of defect wasn't checked systematically, but donors' levels deeper than 0.1 eV were 0.3 eV from measured ones on average, and anion vacancies' 0.5 eV."}, "notes": ["Charges from +2 to −2 were calculated, in a supercell of 48 atoms whose images lie 11.1 Å apart. There, at one mean-value k-point, away from Γ, VASP relaxed 19 defect structures with PBEsol, and then, with r²SCAN+rVV10, the best at each charge that the defect held. A relaxation stops, often at its first step in the second functional, once it is predicted to gain under 4 meV more in the first or 8 meV in the second, and that gain is counted. One that runs out of steps may have up to 50 meV left. The size correction (after Kumagai and Oba) uses a static permittivity of 9.8 to 10.3 by axis.", "Each charge's spin was chosen at a k-point that splits degenerate levels, and in PBEsol unless another came close there, so a higher one may be the true one. Only the nearest neighbours are listed, so longer bonds may be left out.", "The remaining notes are on the crystal's structure and ground state.", "A real form can lie above another if it is made at high pressure or temperature. DFT can also misrank two forms, as r²SCAN puts rutile above anatase, and hcp Co above bcc.", "The gap in r²SCAN+rVV10 is typically 20 to 30% too narrow, by our tests.", "With spin–orbit coupling a gap in r²SCAN+rVV10 is usually too narrow, so it needn't be nearer the real one than the gap without."], "caution": "Some of these results are doubtful; see the notes after them.", "structure": {"cell": {"a": 4.288, "c": 7.065}, "sites": [["Zn", "2b", "1/3", "2/3", 0], ["Te", "2b", "1/3", "2/3", 0.3732]], "relaxed_in": "r²SCAN+rVV10", "starting_structure": "a measured one from the Crystallography Open Database"}, "values": {"host_band_gap_eV": 2.34, "stable_charges": [1, 0, -2], "transition_levels": [{"charges": "+1/0", "above_valence_band_eV": 0.34, "below_conduction_band_eV": 2.01}, {"charges": "0/-2", "above_valence_band_eV": 2.19, "below_conduction_band_eV": 0.15}]}, "ground_state": {"method": "r²SCAN+rVV10", "program": "our DFT code", "energy_above_hull_meV_per_atom": 6, "magnetic_order": "none"}, "notes_on_the_results": {"notes": ["VASP then ran HSE06 on six of the defect's structures and on the perfect cell, with the atoms held. Those are the states that were stable in r²SCAN or might become so, and the hybrid hasn't tested any other charge. The valence-band top is the perfect cell's highest level, moved by r²SCAN's step from its k-point to the true top, and the gap of 2.3 eV is HSE06's by our DFT code. These values leave out spin–orbit coupling, which narrows the ground state's gap by 0.28 eV.", "As the Fermi level rises through the gap, the defect's charge goes from +1 to 0, then −2. (+1/0) lies 0.34 eV above the valence-band top and 2.01 eV below the conduction-band bottom. (0/−2) lies 2.19 eV above the valence-band top and 0.15 eV below the conduction-band bottom. It takes more than one electron at once (negative U), and there the charge −1 lies 0.22 eV higher.", "Counting from the valence-band top, the study from r²SCAN+rVV10's energies, in the same gap, has (+1/0) at 0.35 eV; (0/−2) at 2.12 eV.", "At a charge of −2, it has 6 Zn at 2.66 to 3.09 Å and 1 Te at 3.24 Å, and one Te atom has moved 0.8 Å away from it. At a charge of 0, it has 2 Zn at 2.55 to 2.65 Å and 1 Te at 2.69 Å, and one Te atom has moved 1.5 Å away from it. At a charge of +1, with one unpaired electron and 64% of the atoms' spin on two Te, it has 3 Zn at 2.59 to 2.94 Å and 1 Te at 2.70 Å, and one Te atom has moved 1.5 Å away from it.", "At a charge of −2 at least one starting structure didn't settle, or rearranged the whole cell, and is left out. That near the conduction-band bottom, and at so high a charge, (0/−2) may not lie in the gap at all, given the error of the correction for the cell's size.", "The remaining notes are on the crystal's structure and ground state.", "The crystal lies 6 meV per atom above another structure of this formula, a measured one (COD 1540181) in space group F-43m."]}, "run_times": {"this_property": ["Our DFT code, r²SCAN single point, 2 runs (4 atoms): 5 s (108 k-points) and 8 s (486 k-points) on 4 vCPUs (AMD EPYC).", "Our DFT code, r²SCAN single point with band energies, 3 runs (4 atoms): from 5 s (108 k-points, bands at 3 k-points) to 9 s (108 k-points, bands at 64 k-points) on 4 vCPUs (AMD EPYC), summing to 21 s.", "Our DFT code, HSE06 single point with band energies (4 atoms, 108 k-points, bands at 2 k-points): 36 s on 16 vCPUs (AMD EPYC).", "Our DFT code, r²SCAN DFPT Γ-point phonons, permittivity and Born charges with their ground state (4 atoms, 196 k-points, 600-point k-mesh for the density and further k-points of its own for the field's response): 79 s on 4 vCPUs (AMD EPYC).", "pydefect, finite-size charge corrections, 30 runs: 2 to 5 s each on 4 vCPUs, summing to 87 s.", "Its runs, timed or not, include those on the perfect crystal, and the semilocal search for the defect's structures."]}}